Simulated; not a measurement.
{"material": "amorphous SiO₂/largely crystalline HfO₂ with an oxide layer of 50% P and 50% V, at 10.9×10¹⁴ cations/cm²", "family": "thinner and thicker dipole layers between amorphous silica and largely crystalline hafnia", "design": {"dopant": "P", "codopant": "V", "share": 50, "cations": 12}, "added_cations_1e14_per_cm2": {"P": 5.44, "V": 5.44}, "method": "Learned potentials made this structure. NEP89 quenched the two films, and PET-MAD relaxed them, and then, with every mass set to 25 u, melted the middle of the stack at 5000 K, held it at 3200 K for 4.5 ps, cooled it to 1400 K in 9 ps and then to 100 K, and relaxed it. r²SCAN at 500 eV (PAW, Γ point, dipole correction) then relaxed it for up to 12 steps, towards 0.12 eV/Å. Atoms tagged 0 stayed where the potentials put them, and those tagged 2 moved as one body. The undoped stacks' and crystalline oxides' values were calculated beforehand in the DFT code, with the same PAW files. A threshold shift is the vacuum step of a blank, which is the same stack with a layer of HfO₂, less this stack's. In trials with P alone, at eight cations a cell, no chain of bonds joined the silica to the hafnia in 3 of 16 cells. The shift of such a cell is that of two separate faces with the oxide between them, and not of a bonded gate stack. The blank's layer has as many cations as this one. What HSE06 adds to the blank is taken from a blank with eight. No cell was tested for whether bonds still join the silica to the hafnia.", "check_against_measurements": "At this dose the method failed its check. With La, Al and Y, mean shifts from the blank were 0.37 V off, where predicting no shift gives 0.29, though the three came out in the measured order. From the stack with no layer, which wasn't the check's zero, they were 0.20 V off. The measured values were interpolated or scaled from other doses, and the other elements and quantities are unchecked at this one. No measured shift was compared for P. No measured shift was compared for V.", "limits": "There is no silicon channel, gate metal or fixed charge, and the layer was put at the interface by hand. The potentials have no explicit long-range electrostatics. PET-MAD's energies favour large dipoles more than r²SCAN's do, so it probably exaggerates differences between layers. The slab's free faces can set its gap. The melt's height is fixed by an assumed volume for each oxide, which the added thickness mostly repeats.", "note": "This is one small glass. Its step scatters from glass to glass by 0.6 to 1.2 V, depending on the layer, so only the mean of many is a prediction. A state's shares are as the DFT code divides it among the atoms, and another division would give other shares.", "zero_of_the_shifts": "The blank only adds HfO₂ to HfO₂, which should shift nothing, yet its vacuum step lies 0.41 ± 0.05 V from that of the stack with no layer, for an unknown cause. So the zero of these shifts is unsure by about that much, and those from the blank were mostly more negative than the measured ones.", "r2SCAN": {"vacuum_step_hafnia_less_silica_eV": -1.503, "slab_gap_eV": 1.413, "highest_filled_state_shares": {"O": 0.95, "Si": 0.0, "Hf": 0.05, "P": 0.0, "V": 0.0}, "lowest_empty_state_shares": {"O": 0.22, "Si": 0.01, "Hf": 0.0, "P": 0.01, "V": 0.76}, "threshold_shift_V": -0.302, "largest_force_left_eV_per_angstrom": 0.118, "dopants": {"P": {"effective_coordination_number": 3.91, "oxygen_bond_angstrom": 1.536, "share_of_its_oxygens_on_Si": 0.21, "share_of_its_oxygens_on_Hf": 0.46}, "V": {"effective_coordination_number": 3.78, "oxygen_bond_angstrom": 1.722, "share_of_its_oxygens_on_Si": 0.18, "share_of_its_oxygens_on_Hf": 0.27}}, "Si_O_Si_bridges": 44, "oxygens_on_one_Si": 9, "O_O_bonds": 0}, "structure_from_the_learned_potentials": {"cell_angstrom": [10.5, 10.5, 32.0], "elements": "O O Si O O O O Si O O O Si O O O Si O Si Si O O O O O O O Si O Si Si O O O Si O O Si O Si O Si O O O O Si O O Si O Si O O O O Si O O Si O O Si Si O O Si Si O Si Si O O O O Hf O O O O O O O O O Hf Hf O Hf Hf O O Hf O Hf O O O Hf O Hf Hf O O O O O O Hf Hf O O O Hf Hf O O Hf O Hf O O Hf O O O Hf O O O O Hf Hf O Hf O O O Hf O O O O Hf Hf O O O O O O P O O O O P V O O P O P V O O P O O O O O O V O O V O O P O O O O V O V", "tags": "100010011000011001001011001001101010111110011001111100111000010011110011221211122212221211122112112121212221221112121211222212211112221121112121111111111111111111111111111111111111111111", "positions_angstrom": [[7.084, 10.035, 8.908], [10.329, 9.98, 5.547], [3.38, 1.358, 6.25], [6.757, 5.049, 8.444], [2.496, 10.171, 11.99], [6.169, 8.656, 5.747], [4.841, 9.188, 7.929], [5.401, 0.181, 13.794], [7.481, 2.632, 16.119], [3.032, 5.545, 5.322], [8.821, 7.913, 5.623], [7.364, 7.682, 6.291], [7.902, 3.769, 6.475], [9.14, 9.018, 9.662], [3.37, 1.794, 10.53], [0.332, 0.782, 6.366], [10.494, 8.426, 7.656], [4.212, 2.119, 9.209], [10.331, 9.633, 8.745], [9.469, 2.91, 8.472], [9.288, 4.412, 10.791], [4.723, 3.605, 9.072], [6.863, 8.034, 10.633], [5.557, 1.272, 9.165], [10.488, 4.592, 6.767], [1.016, 7.548, 5.357], [10.215, 3.584, 9.759], [3.54, 8.05, 5.985], [9.413, 3.357, 6.911], [5.556, 8.61, 11.488], [10.069, 3.144, 12.954], [0.295, 0.471, 7.969], [0.411, 2.392, 10.584], [10.304, 8.426, 6.025], [5.829, 9.38, 12.91], [1.853, 0.997, 5.93], [0.956, 9.762, 11.585], [4.645, 6.047, 9.84], [3.148, 1.173, 12.011], [6.375, 6.559, 13.015], [0.476, 2.05, 12.17], [9.912, 2.078, 6.043], [6.963, 6.157, 5.987], [6.479, 4.476, 10.956], [0.84, 4.612, 9.218], [3.625, 4.202, 6.088], [1.872, 6.428, 7.488], [1.172, 7.341, 14.477], [7.645, 8.597, 9.299], [2.377, 6.132, 11.128], [5.671, 4.784, 9.605], [0.035, 0.473, 12.237], [3.558, 1.579, 7.857], [3.666, 2.724, 5.399], [7.772, 4.428, 12.992], [5.506, 10.184, 9.056], [4.548, 1.181, 12.846], [4.324, 0.111, 5.783], [2.386, 6.914, 6.004], [5.187, 4.408, 6.456], [7.48, 7.823, 7.89], [10.481, 7.321, 13.349], [4.714, 9.126, 6.328], [2.556, 3.998, 7.312], [0.427, 8.362, 12.22], [9.265, 4.477, 12.417], [6.223, 4.938, 12.527], [2.017, 2.127, 12.695], [6.7, 4.818, 6.833], [1.29, 4.928, 7.724], [10.035, 5.848, 12.902], [0.928, 9.699, 9.974], [6.411, 5.601, 26.613], [1.161, 8.355, 24.853], [8.1, 0.247, 22.531], [1.153, 5.628, 24.662], [8.236, 0.683, 17.694], [2.374, 6.978, 19.688], [4.739, 1.351, 20.909], [4.665, 8.357, 24.841], [4.664, 0.382, 24.656], [6.411, 0.351, 26.609], [4.873, 4.372, 21.324], [2.909, 5.603, 26.607], [9.914, 9.475, 25.15], [8.159, 1.638, 26.246], [2.461, 6.732, 22.534], [8.16, 6.887, 26.243], [6.411, 8.08, 20.372], [6.034, 6.581, 21.747], [2.954, 1.753, 22.784], [4.661, 1.64, 26.24], [4.66, 3.106, 24.851], [4.603, 0.234, 22.518], [9.959, 9.615, 22.888], [9.911, 8.04, 26.678], [7.138, 1.943, 22.528], [8.508, 3.241, 21.996], [6.409, 8.043, 26.665], [3.501, 2.822, 21.157], [4.661, 6.892, 26.235], [0.101, 7.406, 18.712], [6.409, 2.792, 26.674], [9.883, 4.29, 23.035], [1.157, 3.103, 24.85], [9.908, 5.598, 26.613], [8.167, 8.352, 24.853], [2.858, 8.178, 21.35], [9.906, 4.222, 25.143], [9.908, 2.79, 26.671], [5.785, 6.671, 19.009], [10.182, 6.47, 21.25], [9.196, 5.595, 19.457], [2.907, 4.223, 25.143], [1.249, 9.309, 21.13], [2.914, 8.042, 26.664], [8.977, 8.982, 18.006], [9.914, 0.35, 26.622], [1.124, 0.553, 22.408], [4.108, 2.878, 16.482], [2.908, 2.792, 26.67], [2.914, 9.475, 25.139], [8.166, 0.376, 24.665], [4.662, 5.627, 24.658], [9.708, 9.817, 19.592], [1.159, 1.639, 26.242], [2.915, 0.351, 26.607], [9.776, 1.592, 22.291], [7.89, 8.963, 21.468], [6.312, 9.887, 23.086], [0.934, 3.02, 19.498], [6.411, 4.224, 25.145], [8.157, 3.099, 24.85], [1.158, 6.889, 26.242], [2.921, 9.641, 22.931], [3.056, 2.903, 19.054], [8.158, 5.626, 24.661], [0.941, 5.463, 22.419], [5.952, 1.364, 18.259], [4.693, 8.999, 21.031], [1.156, 0.38, 24.661], [2.078, 6.621, 17.246], [6.417, 9.475, 25.14], [9.808, 8.522, 21.02], [9.635, 3.669, 20.2], [0.59, 2.066, 17.724], [1.514, 1.583, 20.678], [5.41, 3.877, 18.48], [9.162, 8.017, 14.113], [1.805, 4.149, 21.233], [3.299, 10.293, 16.173], [4.138, 7.014, 14.669], [0.764, 5.139, 18.8], [6.954, 7.495, 15.246], [6.745, 4.415, 22.966], [7.146, 0.646, 18.853], [5.687, 6.261, 14.637], [6.924, 9.568, 18.853], [2.056, 0.662, 15.617], [3.829, 6.172, 11.222], [4.472, 5.098, 12.144], [1.401, 6.581, 18.587], [7.917, 1.171, 15.779], [7.928, 5.107, 18.032], [3.688, 0.524, 17.467], [6.193, 5.065, 21.701], [4.917, 9.698, 10.476], [9.662, 1.307, 15.386], [2.418, 5.181, 15.155], [7.419, 4.751, 20.734], [5.668, 5.675, 16.471], [6.778, 0.766, 14.46], [0.504, 0.912, 16.457], [4.348, 7.569, 11.743], [8.188, 9.481, 15.974], [4.37, 2.351, 17.925], [5.638, 4.618, 14.171], [7.652, 1.107, 20.18], [8.352, 8.043, 15.428], [4.44, 10.422, 15.107], [8.328, 7.46, 19.543], [9.091, 7.366, 16.582], [2.912, 8.872, 16.31], [6.19, 5.316, 18.011], [0.151, 9.934, 17.076], [2.492, 6.713, 15.424]]}, "structure_after_r2SCAN": {"cell_angstrom": [10.5, 10.5, 32.0], "elements": "O O Si O O O O Si O O O Si O O O Si O Si Si O O O O O O O Si O Si Si O O O Si O O Si O Si O Si O O O O Si O O Si O Si O O O O Si O O Si O O Si Si O O Si Si O Si Si O O O O Hf O O O O O O O O O Hf Hf O Hf Hf O O Hf O Hf O O O Hf O Hf Hf O O O O O O Hf Hf O O O Hf Hf O O Hf O Hf O O Hf O O O Hf O O O O Hf Hf O Hf O O O Hf O O O O Hf Hf O O O O O O P O O O O P V O O P O P V O O P O O O O O O V O O V O O P O O O O V O V", "tags": "100010011000011001001011001001101010111110011001111100111000010011110011221211122212221211122112112121212221221112121211222212211112221121112121111111111111111111111111111111111111111111", "positions_angstrom": [[7.096, 10.013, 8.944], [10.329, 9.98, 5.547], [3.38, 1.358, 6.25], [6.757, 5.049, 8.444], [2.544, 10.074, 11.965], [6.169, 8.656, 5.747], [4.841, 9.188, 7.929], [5.505, 0.036, 13.782], [7.759, 2.399, 16.113], [3.032, 5.545, 5.322], [8.821, 7.913, 5.623], [7.364, 7.682, 6.291], [7.902, 3.769, 6.475], [9.156, 9.028, 9.681], [3.446, 1.732, 10.556], [0.332, 0.782, 6.366], [10.494, 8.426, 7.656], [4.231, 2.105, 9.206], [10.331, 9.633, 8.745], [9.469, 2.91, 8.472], [9.304, 4.315, 10.775], [4.723, 3.605, 9.072], [6.903, 7.955, 10.61], [5.572, 1.25, 9.149], [10.488, 4.592, 6.767], [1.016, 7.548, 5.357], [10.262, 3.536, 9.744], [3.54, 8.05, 5.985], [9.413, 3.357, 6.911], [5.616, 8.544, 11.461], [10.128, 3.032, 12.93], [0.295, 0.471, 7.969], [0.498, 2.352, 10.551], [10.304, 8.426, 6.025], [5.97, 9.28, 12.872], [1.853, 0.997, 5.93], [1.004, 9.683, 11.539], [4.7, 6.037, 9.862], [3.209, 1.071, 12.016], [6.408, 6.353, 13.052], [0.546, 1.967, 12.128], [9.912, 2.078, 6.043], [6.963, 6.157, 5.987], [6.517, 4.352, 10.923], [0.86, 4.6, 9.221], [3.625, 4.202, 6.088], [1.872, 6.428, 7.488], [1.225, 7.236, 14.398], [7.675, 8.573, 9.298], [2.434, 6.137, 11.154], [5.693, 4.753, 9.602], [0.085, 0.397, 12.176], [3.558, 1.579, 7.857], [3.666, 2.724, 5.399], [7.837, 4.306, 12.97], [5.517, 10.16, 9.058], [4.589, 1.034, 12.892], [4.324, 0.111, 5.783], [2.386, 6.914, 6.004], [5.187, 4.408, 6.456], [7.48, 7.823, 7.89], [10.542, 7.199, 13.26], [4.714, 9.126, 6.328], [2.556, 3.998, 7.312], [0.464, 8.284, 12.166], [9.326, 4.359, 12.393], [6.273, 4.763, 12.49], [2.072, 2.02, 12.697], [6.7, 4.818, 6.833], [1.29, 4.928, 7.724], [10.138, 5.714, 12.832], [0.977, 9.643, 9.931], [6.66, 5.132, 26.454], [1.41, 7.886, 24.694], [8.345, -0.197, 22.414], [1.402, 5.158, 24.502], [8.488, 0.372, 17.606], [2.616, 6.585, 19.506], [4.958, 0.958, 20.737], [4.914, 7.888, 24.682], [4.913, -0.087, 24.497], [6.661, -0.118, 26.45], [5.105, 3.993, 21.207], [3.158, 5.134, 26.448], [10.163, 9.006, 24.991], [8.409, 1.169, 26.086], [2.658, 6.342, 22.353], [8.409, 6.418, 26.084], [6.666, 7.681, 20.254], [6.31, 6.179, 21.634], [3.204, 1.336, 22.643], [4.91, 1.171, 26.08], [4.909, 2.637, 24.691], [4.868, -0.184, 22.351], [10.223, 9.17, 22.729], [10.16, 7.571, 26.518], [7.359, 1.487, 22.404], [8.726, 2.794, 21.843], [6.658, 7.573, 26.506], [3.736, 2.426, 21.039], [4.91, 6.423, 26.075], [0.321, 7.003, 18.578], [6.658, 2.323, 26.515], [10.114, 3.841, 22.869], [1.406, 2.634, 24.691], [10.157, 5.129, 26.454], [8.416, 7.883, 24.693], [3.104, 7.776, 21.184], [10.156, 3.753, 24.984], [10.157, 2.321, 26.511], [6.022, 6.246, 18.913], [10.386, 6.049, 21.112], [9.422, 5.201, 19.337], [3.157, 3.754, 24.984], [1.501, 8.902, 20.961], [3.164, 7.572, 26.505], [9.176, 8.66, 17.878], [10.164, -0.12, 26.463], [1.367, 0.121, 22.264], [4.32, 2.553, 16.403], [3.158, 2.322, 26.511], [3.163, 9.005, 24.98], [8.416, -0.093, 24.506], [4.911, 5.158, 24.498], [9.94, 9.438, 19.462], [1.408, 1.169, 26.083], [3.165, -0.119, 26.448], [10.006, 1.153, 22.148], [8.156, 8.552, 21.315], [6.55, 9.425, 22.92], [1.154, 2.618, 19.386], [6.66, 3.754, 24.985], [8.407, 2.63, 24.691], [1.407, 6.42, 26.082], [3.181, 9.215, 22.765], [3.27, 2.554, 18.943], [8.408, 5.157, 24.502], [1.156, 5.05, 22.29], [6.17, 0.94, 18.024], [4.94, 8.598, 20.86], [1.406, -0.089, 24.502], [2.248, 6.196, 17.075], [6.667, 9.006, 24.98], [10.07, 8.102, 20.856], [9.854, 3.253, 20.053], [0.775, 1.708, 17.59], [1.747, 1.182, 20.554], [5.684, 3.426, 18.442], [9.155, 7.801, 13.984], [2.035, 3.746, 21.123], [3.439, 9.987, 16.117], [4.208, 6.701, 14.713], [0.989, 4.736, 18.68], [7.024, 7.191, 15.262], [6.991, 3.973, 22.814], [7.357, 0.292, 18.714], [5.765, 5.941, 14.653], [7.165, 9.211, 18.734], [2.236, 0.375, 15.502], [3.888, 6.125, 11.242], [4.504, 4.995, 12.101], [1.615, 6.175, 18.442], [8.076, 0.915, 15.737], [8.153, 4.734, 17.893], [3.819, 0.221, 17.413], [6.44, 4.659, 21.57], [4.944, 9.636, 10.478], [9.809, 0.978, 15.25], [2.327, 4.926, 14.824], [7.647, 4.347, 20.585], [5.836, 5.235, 16.404], [6.876, 0.638, 14.442], [0.663, 0.591, 16.303], [4.446, 7.488, 11.811], [8.248, 9.21, 15.89], [4.578, 1.986, 17.833], [5.665, 4.328, 14.062], [7.83, 0.784, 20.036], [8.415, 7.782, 15.334], [4.607, 10.115, 15.09], [8.556, 7.077, 19.386], [9.244, 7.096, 16.422], [3.025, 8.58, 16.276], [6.421, 4.884, 17.934], [0.328, 9.605, 16.915], [2.514, 6.414, 15.257]]}, "run_times": ["melt and quench of 2 cells with the learned potential PET-MAD, 64 runs (186 atoms): 2,482 to 6,458 s each on 4 vCPUs (AMD EPYC, Intel Xeon).", "r²SCAN relaxation, 127 runs (186 atoms): 178 to 1,046 s each on 16 vCPUs (AMD EPYC, Intel Xeon).", "HSE06 single point, 4 runs (186 atoms): 775 to 1,343 s each on 16 vCPUs (AMD EPYC, Intel Xeon)."]}